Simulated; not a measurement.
{"formula": "YNi4In6", "space_group": "I-42m", "property": "plasma frequency and Fermi velocity", "method": {"name": "r²SCAN", "program": "The DFT code and BoltzTraP2 26.3.1", "known_error": "In our tests on 28 metals, its plasma frequencies missed the measured ones by 13% in the median and were mostly too high, most of all in the magnets Fe and FeSn, at 1.7 and 2.6 times the measured."}, "notes": ["BoltzTraP2 interpolated the bands from 102 irreducible k-points. The sums over the Fermi surface are at 300 K, without spin–orbit coupling. The plasma frequency is Drude's, unscreened. All electrons are taken to have one mean free path λ, which isn't calculated. Correlations that make electrons heavier are left out."], "structure": {"cell": {"a": 6.631, "c": 9.511}, "sites": [["Y", "2a", 0, 0, 0], ["Ni", "8i", 0.1655, 0.1655, 0.4316], ["In", "4c", 0, 0.5, 0], ["In", "8i", 0.1793, 0.1793, 0.7109]], "relaxed_in": "r²SCAN", "starting_structure": "a calculated one from the Alexandria database"}, "values": {"plasma_frequency_eV": 2.42, "rms_fermi_velocity_1e5_m_per_s": 4.0, "resistivity_times_mean_free_path_1e-16_ohm_m2": 35.0, "lowest_plasma_frequency_eV": 2.28, "highest_plasma_frequency_eV": 2.49, "resistivity_times_mean_free_path_along_best_axis_1e-16_ohm_m2": 33.3, "resistivity_times_mean_free_path_along_worst_axis_1e-16_ohm_m2": 39.2}, "ground_state": {"method": "r²SCAN", "program": "dft", "energy_above_hull_meV_per_atom": 0, "magnetic_order": "none"}, "notes_on_the_results": {"notes": ["The plasma frequency is 2.49 eV in the ab plane and 2.28 along c, with a root mean square of 2.42. On their own k-mesh, these sums have 0.27 states per eV and atom at the Fermi level.", "The resistivity times λ is 33.3 × 10⁻¹⁶ Ω m² in the ab plane and 39.2 along c, with a harmonic mean of 35.0."]}, "run_times": {"this_property": ["r²SCAN single point with band energies (11 atoms, 200 k-points, bands at 40 k-points): 33 s on 4 vCPUs (AMD EPYC).", "r²SCAN single point with band energies, 2 runs (11 atoms, 200 k-points): 12 s (bands at 102 k-points) and 30 s (bands at 320 k-points) on 16 vCPUs (AMD EPYC).", "BoltzTraP2, band interpolation and Boltzmann transport, 2 runs (11 atoms, 7 bands): 4 s (40 irreducible k-points) and 4 s (102 irreducible k-points) on 4 vCPUs (Intel Xeon).", "Together these used 14 vCPU-minutes."]}}